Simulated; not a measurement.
{"property": "hyperfine couplings of a paramagnetic defect, as ESR and ENDOR would see them", "host": "4H-SiC", "formula": "SiC", "defect": "Mn on a site of Si", "symbol": "Mn_Si", "charge": -2, "spin_S": "5/2", "lies_on": "the hexagonal site of Si", "method": "Every coupling is calculated by DFT, and not measured, in the plane-wave PAW program VASP 6.6.1 (a patched build), with the tensors as in Szász, Hornos, Marsman and Gali (Phys. Rev. B 88, 075202). Each is under its method's name: the screened hybrid HSE06; DD-PBE0, an unscreened hybrid with a share of 1/ε∞ = 0.151 of exact exchange (with ε∞ from r²SCAN in our DFT code); the meta-GGA r²SCAN; or the GGA PBEsol. With less exact exchange a trapped carrier tends to spread further. The cell has 160 sites, on r²SCAN's lattice from our DFT code, with the Γ point alone, a cutoff of 400 eV and the PAW files C, Mn_pv and Si_GW. The starting structure and the spin came from an earlier search over sites, shapes and spins, in r²SCAN and HSE06 in our DFT code. HSE06 relaxed it at that spin, aiming at forces under 0.05 eV/Å. Each method was then made self-consistent at that one structure and spin, from HSE06's orbitals. To show the one k-point's error, which is probably smaller in the hybrids, PBEsol was also run on a 2×2×2 Monkhorst–Pack mesh. The contact term includes VASP's perturbative term for the core's polarisation at C and Mn, which VASP finds with a GGA's potential in every method. It leaves out the frozen core's polarisation at Si. No zero-field splitting is given, since this method can't give one for spins on heavier atoms or on separate anions. The calculation is scalar-relativistic, with no spin–orbit coupling, and so has no g shift and no orbital term. It has no vibrations either. Nuclear spins, moments and abundances are from EasySpin's table, after Stone (IAEA INDC(NDS)-0658 and 0650).", "lab_check": "For transition-metal guests' own nuclei, the method missed its check against 28 measured couplings: HSE06's median error in a coupling's size was 39%, with 8 within 30%. DD-PBE0's was 39%, r²SCAN's 51% and PBEsol's 48%. Even the 16 d³ and d⁵ ions of V to Fe, which have little orbital moment, were all too small in size in HSE06, by 30 to 57%. The 5 d⁷ and d⁸ ions of Co, Ni and Cu, whose orbital term is left out, were all too large, by 15 to 216%. For nuclei other than transition-metal guests' own, the method passed its check against 73 measured couplings of 45 centres: HSE06's median error in a coupling's size was 7%, with 65 within 30%. DD-PBE0's was 7%, r²SCAN's 10% and PBEsol's 19%. HSE06's median error in 16 measured quadrupole couplings' sizes was 8%, and 58 of 71 centres had the point group of their source's model. Signs weren't checked, and many of the measured values were read from abstracts or from others' tables. Another 8 measured centres have no finished calculation.", "known_error": "In tests in HSE06 on a few centres, the largest coupling of the atom with the most spin changed by up to 7% in a cell twice as large (5 centres, in SiC, AlN, Si₃N₄ and HfO₂), by up to 3% with a higher cutoff and finer grids (9 centres), and by under 1% when relaxed further (10). In the first two of those tests, weaker couplings changed by up to 11% and 6%. All of those were at the Γ point. For five more centres in smaller cells of InGaZnO₄, In₂O₃ and ZnO, three of them at a mean-value point, the higher cutoff and finer grids changed none by over 4%. In narrower gaps the spin reaches further, and the errors are larger: for Se⁺ in Si, in PBEsol, 512 sites on a mesh changed the nearest Si's coupling by about 20%, and a weaker one by over a factor of two. Each PAW file was tested on a few small radicals or free ions, against all-electron X2C in PySCF in the same functional, with the coupling's operator by our own code. Each isotope below has VASP's error in a for the worst test with s-like spin, and for the worst with pure p or d spin, whose a comes from polarisation alone, where there was such a test. Those errors are percentages of the all-electron HSE06 value, and a positive one lies on the side away from zero. With p or d spin, much of r²SCAN's and PBEsol's difference from HSE06 in a is this error in the core's treatment, so b and the atoms' spins compare the functionals more fairly. The field gradients weren't tested in that way. Quadrupole couplings of B, Zn, Ga, Ge and In may be somewhat off. Searching 47 defects again, with three times the random moves, found a state that was over 0.1 eV lower at 5 of their 154 stable charges (3%), all in oxides.", "definitions": "Couplings are for H = S·A·I, with the state's whole spin S, and include the sign of the isotope's magnetic moment. The isotropic part a is the contact term. The axial part b is half of the dipolar principal value of largest size, so an axial tensor has a + 2b along its axis and a − b across it. At g = 2, 28.0 MHz splits a line by 1 mT. Vzz is the electric field gradient's principal value of largest size, and η is |Vxx − Vyy|/|Vzz|. In the methods other than HSE06, b and Vzz are from the principal values whose axes lie nearest to HSE06's. An atom's spin is the net spin, in electrons, of all the space that is nearer to it than to any other atom, so a vacancy's is shared among its neighbours. The parts by angular momentum are those within its PAW sphere, which misses much of a diffuse orbital and can take in some of a neighbour's. Places are in Å from the defect's middle. They and the axes are in the Cartesian frame of the primitive cell below. A small v is a vacancy.", "notes": ["Spin lies in the d shell of Mn. Except in high-spin d⁵ and octahedral d³, the missing orbital term can change its couplings by up to a factor of three, or even their sign."], "structure_in_HSE06": {"in_words": "One Mn lies on a 4-fold site of Si, with 4 C at 2.06 to 2.07 Å.", "atoms_as_element_x_y_z_spin": ["Mn 0.00 0.00 0.00 4.36", "C 0.00 1.94 -0.69 0.04", "C 1.69 -0.97 -0.69 0.04", "C -1.69 -0.97 -0.69 0.04", "C 0.00 0.00 2.07 0.03"]}, "spin_on_all_atoms_by_element": {"HSE06": {"C": 0.32, "Mn": 4.36, "Si": 0.32}, "DD-PBE0": {"C": 0.4, "Mn": 4.24, "Si": 0.36}, "r²SCAN": {"C": 0.44, "Mn": 4.18, "Si": 0.37}, "PBEsol": {"C": 0.59, "Mn": 3.93, "Si": 0.48}, "PBEsol on the mesh": {"C": 0.58, "Mn": 3.94, "Si": 0.48}}, "isotopes": {"⁵⁵Mn": {"I": "5/2", "γ/2π_MHz/T": 10.529, "Q_barn": 0.33, "natural_abundance_percent": 100.0, "tests_on_radicals": {"with pure d spin": {"all_electron_a_in_HSE06_MHz": -291, "VASP's_error_percent": {"HSE06": -9, "r²SCAN": 13, "PBEsol": 0}}}}, "¹³C": {"I": "1/2", "γ/2π_MHz/T": 10.708, "natural_abundance_percent": 1.07, "tests_on_radicals": {"with s-like spin": {"all_electron_a_in_HSE06_MHz": 288, "VASP's_error_percent": {"HSE06": 1, "r²SCAN": 9, "PBEsol": 5}}, "with pure p spin": {"all_electron_a_in_HSE06_MHz": 83.2, "VASP's_error_percent": {"HSE06": 5, "r²SCAN": 40, "PBEsol": 19}}, "VASP's_error_in_b_in_HSE06_percent": 3}}, "²⁹Si": {"I": "1/2", "γ/2π_MHz/T": -8.465, "natural_abundance_percent": 4.6832, "tests_on_radicals": {"with s-like spin": {"all_electron_a_in_HSE06_MHz": -416, "VASP's_error_percent": {"HSE06": 1, "r²SCAN": -5, "PBEsol": 2}}, "with pure p spin": {"all_electron_a_in_HSE06_MHz": -145, "VASP's_error_percent": {"HSE06": 3, "r²SCAN": -15, "PBEsol": 8}}, "VASP's_error_in_b_in_HSE06_percent": -1}}}, "about_the_shells": "No symmetry was imposed on the runs. The approximate point group has those of the crystal's operations that keep the nearby atoms within 0.07 Å (0.2 Å in a flexible network, if its bonds match), and the main spins and their couplings within 15%, in HSE06 or on a mesh if one was run. Spins and tensors are averaged over it, since the supercell and its k-point often have less symmetry than the defect. Where they split like nuclei by more than that, the group found is too low. A shell is the nuclei of one element that lie about as far from the defect's middle and whose principal values match within about 5% of the largest, by symmetry or by chance. Its values are their mean, and its place, neighbours and axis are those of one of them. Only the defect's own atoms, those with the most spin and the most strongly coupled are given, and none that lies nearly as close to the defect's image in the next cell. The values are for one frozen structure, whose spin can be gathered on fewer atoms than ESR finds. A real centre that hops or tunnels between like distortions shows their average, and one on another of the host's sites may differ.", "approximate_point_group": "C3v", "shells": [{"nucleus": "⁵⁵Mn", "count": 1, "role": "the defect's own and the one with the most spin in HSE06", "place_Å": "0.00 0.00 0.00", "neighbours": "4 C at 2.06 to 2.07 Å", "spin_on_each_atom": {"HSE06": 4.362, "DD-PBE0": 4.238, "r²SCAN": 4.185, "PBEsol": 3.927, "PBEsol on the mesh": 3.939}, "spin_in_its_sphere_in_HSE06": {"s": 0.031, "p": 0.101, "d": 4.026}, "isotropic_a_MHz": {"HSE06": -76.4, "DD-PBE0": -70.4, "r²SCAN": -40.4, "PBEsol": -58.8, "PBEsol on the mesh": -59.0}, "core's_part_of_a_in_HSE06_MHz": -208, "axial_b_MHz": {"HSE06": -0.37, "DD-PBE0": -0.37, "r²SCAN": -0.38, "PBEsol": -0.23, "PBEsol on the mesh": -0.51}, "principal_values_in_HSE06_MHz": [-77.1, -76.0, -76.0], "axis_of_b_in_HSE06": "0.00 0.00 1.00", "quadrupole_coupling_eQVzz/h_MHz": {"HSE06": 2.64, "DD-PBE0": 2.88, "r²SCAN": 2.96, "PBEsol": 2.96, "PBEsol on the mesh": 3.25}, "η_in_HSE06": 0.0}, {"nucleus": "¹³C", "count": 3, "place_Å": "-1.69 -0.97 -0.69", "from_the_nearest_atom_with_the_most_spin_Å": 2.07, "neighbours": "3 Si at 1.81 to 1.82 Å and 1 Mn at 2.07 Å", "spin_on_each_atom": {"HSE06": 0.041, "DD-PBE0": 0.053, "r²SCAN": 0.059, "PBEsol": 0.082, "PBEsol on the mesh": 0.078}, "spin_in_its_sphere_in_HSE06": {"s": -0.005, "p": -0.005}, "isotropic_a_MHz": {"HSE06": -6.05, "DD-PBE0": -5.76, "r²SCAN": -4.22, "PBEsol": -5.21, "PBEsol on the mesh": -4.92}, "core's_part_of_a_in_HSE06_MHz": -0.01, "axial_b_MHz": {"HSE06": 1.11, "DD-PBE0": 1.2, "r²SCAN": 1.29, "PBEsol": 1.4, "PBEsol on the mesh": 1.32}, "principal_values_in_HSE06_MHz": [-7.17, -7.15, -3.82], "axis_of_b_in_HSE06": "0.82 0.47 0.32"}, {"nucleus": "²⁹Si", "count": 9, "place_Å": "-1.55 -0.89 -2.50", "from_the_nearest_atom_with_the_most_spin_Å": 3.08, "neighbours": "4 C at 1.82 to 1.90 Å", "spin_on_each_atom": {"HSE06": 0.024, "DD-PBE0": 0.027, "r²SCAN": 0.027, "PBEsol": 0.034, "PBEsol on the mesh": 0.034}, "spin_in_its_sphere_in_HSE06": {"s": 0.003, "p": 0.004, "d": 0.005}, "isotropic_a_MHz": {"HSE06": -5.63, "DD-PBE0": -5.93, "r²SCAN": -6.39, "PBEsol": -6.77, "PBEsol on the mesh": -6.71}, "axial_b_MHz": {"HSE06": -0.46, "DD-PBE0": -0.45, "r²SCAN": -0.43, "PBEsol": -0.42, "PBEsol on the mesh": -0.44}, "principal_values_in_HSE06_MHz": [-6.56, -5.32, -5.02], "axis_of_b_in_HSE06": "0.33 0.19 0.92"}, {"nucleus": "¹³C", "count": 1, "place_Å": "0.00 0.00 2.07", "from_the_nearest_atom_with_the_most_spin_Å": 2.07, "neighbours": "3 Si at 1.81 to 1.82 Å and 1 Mn at 2.07 Å", "spin_on_each_atom": {"HSE06": 0.034, "DD-PBE0": 0.045, "r²SCAN": 0.05, "PBEsol": 0.071, "PBEsol on the mesh": 0.073}, "spin_in_its_sphere_in_HSE06": {"s": -0.004, "p": -0.012}, "isotropic_a_MHz": {"HSE06": -5.0, "DD-PBE0": -4.56, "r²SCAN": -2.9, "PBEsol": -3.73, "PBEsol on the mesh": -3.69}, "core's_part_of_a_in_HSE06_MHz": 0.3, "axial_b_MHz": {"HSE06": 0.94, "DD-PBE0": 0.99, "r²SCAN": 1.07, "PBEsol": 1.12, "PBEsol on the mesh": 1.15}, "principal_values_in_HSE06_MHz": [-5.93, -5.93, -3.12], "axis_of_b_in_HSE06": "0.00 0.00 1.00"}, {"nucleus": "²⁹Si", "count": 3, "place_Å": "-1.52 -0.88 2.53", "from_the_nearest_atom_with_the_most_spin_Å": 3.08, "neighbours": "4 C at 1.82 to 1.90 Å", "spin_on_each_atom": {"HSE06": 0.019, "DD-PBE0": 0.021, "r²SCAN": 0.021, "PBEsol": 0.025, "PBEsol on the mesh": 0.025}, "spin_in_its_sphere_in_HSE06": {"s": 0.003, "p": 0.005, "d": 0.003}, "isotropic_a_MHz": {"HSE06": -4.93, "DD-PBE0": -5.12, "r²SCAN": -5.54, "PBEsol": -5.53, "PBEsol on the mesh": -5.71}, "axial_b_MHz": {"HSE06": -0.48, "DD-PBE0": -0.47, "r²SCAN": -0.45, "PBEsol": -0.44, "PBEsol on the mesh": -0.45}, "principal_values_in_HSE06_MHz": [-5.9, -4.66, -4.24], "axis_of_b_in_HSE06": "0.68 0.40 -0.61"}, {"nucleus": "¹³C", "count": 9, "place_Å": "-4.65 -0.89 -0.63", "from_the_nearest_atom_with_the_most_spin_Å": 4.78, "neighbours": "4 Si at 1.86 to 1.90 Å", "spin_on_each_atom": {"HSE06": 0.009, "DD-PBE0": 0.01, "r²SCAN": 0.011, "PBEsol": 0.013, "PBEsol on the mesh": 0.013}, "spin_in_its_sphere_in_HSE06": {"s": 0.001, "p": 0.004}, "isotropic_a_MHz": {"HSE06": 1.85, "DD-PBE0": 2.13, "r²SCAN": 2.48, "PBEsol": 2.85, "PBEsol on the mesh": 3.06}, "core's_part_of_a_in_HSE06_MHz": -0.13, "axial_b_MHz": {"HSE06": 0.32, "DD-PBE0": 0.34, "r²SCAN": 0.35, "PBEsol": 0.39, "PBEsol on the mesh": 0.36}, "principal_values_in_HSE06_MHz": [2.49, 1.53, 1.53], "axis_of_b_in_HSE06": "0.96 0.23 0.18"}, {"nucleus": "¹³C", "count": 3, "place_Å": "0.00 1.80 4.44", "from_the_nearest_atom_with_the_most_spin_Å": 4.79, "neighbours": "4 Si at 1.87 to 1.91 Å", "spin_on_each_atom": {"HSE06": 0.004, "DD-PBE0": 0.005, "r²SCAN": 0.006, "PBEsol": 0.007, "PBEsol on the mesh": 0.008}, "spin_in_its_sphere_in_HSE06": {"s": 0.001, "p": 0.002}, "isotropic_a_MHz": {"HSE06": 1.21, "DD-PBE0": 1.38, "r²SCAN": 1.56, "PBEsol": 1.82, "PBEsol on the mesh": 1.68}, "core's_part_of_a_in_HSE06_MHz": -0.03, "axial_b_MHz": {"HSE06": 0.22, "DD-PBE0": 0.23, "r²SCAN": 0.23, "PBEsol": 0.25, "PBEsol on the mesh": 0.26}, "principal_values_in_HSE06_MHz": [1.65, 1.0, 0.98], "axis_of_b_in_HSE06": "0.00 0.37 0.93"}, {"nucleus": "¹³C", "count": 3, "place_Å": "0.00 -3.55 -0.63", "from_the_nearest_atom_with_the_most_spin_Å": 3.61, "neighbours": "4 Si at 1.88 to 1.90 Å", "spin_on_each_atom": {"HSE06": 0.005, "DD-PBE0": 0.006, "r²SCAN": 0.006, "PBEsol": 0.008, "PBEsol on the mesh": 0.008}, "spin_in_its_sphere_in_HSE06": {"p": 0.002}, "isotropic_a_MHz": {"HSE06": 0.31, "DD-PBE0": 0.44, "r²SCAN": 0.59, "PBEsol": 0.8, "PBEsol on the mesh": 0.8}, "core's_part_of_a_in_HSE06_MHz": -0.07, "axial_b_MHz": {"HSE06": 0.38, "DD-PBE0": 0.37, "r²SCAN": 0.37, "PBEsol": 0.34, "PBEsol on the mesh": 0.34}, "principal_values_in_HSE06_MHz": [1.06, -0.11, -0.02], "axis_of_b_in_HSE06": "0.00 0.98 0.22"}], "agreement_between_methods": {"about": "Each is against HSE06. The overlap is 1 − Σ|s − s′|/Σ(|s| + |s′|) over all atoms, and is 1 where their spins are the same. The counts and the mean are over the shells above that have a principal value of 5 MHz or more in HSE06, and the mean is of the changes' sizes, in the principal value whose axis lies nearest to that of HSE06's largest.", "DD-PBE0": {"overlap_of_the_atoms'_spins": 0.98, "shells_with_the_same_sign_of_a": "5 of 5", "same_strongest_shell": true, "mean_change_in_the_largest_principal_value_percent": 5}, "r²SCAN": {"overlap_of_the_atoms'_spins": 0.96, "shells_with_the_same_sign_of_a": "5 of 5", "same_strongest_shell": true, "mean_change_in_the_largest_principal_value_percent": 25}, "PBEsol": {"overlap_of_the_atoms'_spins": 0.91, "shells_with_the_same_sign_of_a": "5 of 5", "same_strongest_shell": true, "mean_change_in_the_largest_principal_value_percent": 15}}, "host_crystal": {"space_group": "P6_3mc", "primitive_cell_Å": ["3.0779 0.0000 0.0000", "-1.5390 2.6655 0.0000", "0.0000 0.0000 10.0772"], "supercell_matrix": [[0, 4, 0], [2, -1, -1], [-5, -2, 0]], "nearest_image_Å": 12.3}, "run_times": ["a rough start in PBEsol or PBEsol+U, an HSE06 relaxation, and the couplings in HSE06 and then in the three other methods, and in PBEsol on a mesh, in VASP (160 atoms): 4,638 s on 16 vCPUs (AMD EPYC)."]}